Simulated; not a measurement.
{"formula": "Cs2Rb2CdAs2", "space_group": "R-3m", "property": "electric field gradients and quadrupole couplings", "method": {"name": "r²SCAN+rVV10", "program": "dft", "known_error": "In our tests on 74 crystals, 83 quadrupole couplings of various elements lay typically 10% from the measured ones, and within 25% four times in five, though small ones can be far off."}, "notes": ["The gradients are for atoms at rest. Vzz is the tensor's principal value of largest size. A coupling is the size of eQVzz/h, for the isotope's tabulated quadrupole moment Q (Stone, IAEA, INDC(NDS)-0833, 2021)."], "caution": "The crystal's structure or ground state is in some doubt; see the notes after the results.", "values": {"sites": {"Cs": {"Vzz_1e21_V_per_m2": -0.084, "asymmetry": 0.0, "isotope": "133Cs", "quadrupole_coupling_size_MHz": 0.007, "highest_NQR_line_MHz": 0.0015}, "Rb": {"Vzz_1e21_V_per_m2": 6.93, "asymmetry": 0.0, "isotope": "87Rb", "quadrupole_coupling_size_MHz": 22.4, "highest_NQR_line_MHz": 11.2}, "Cd": {"Vzz_1e21_V_per_m2": -30.1, "asymmetry": 0.0}, "As": {"Vzz_1e21_V_per_m2": 10.2, "asymmetry": 0.0, "Vzz_axis": "along c (towards a neighbouring Cd)", "isotope": "75As", "quadrupole_coupling_size_MHz": 76.7, "highest_NQR_line_MHz": 38.3}}}, "structure": {"cell": {"a": 6.061, "c": 29.439}, "sites": [["Cs", "6c", 0, 0, 0.2067], ["Rb", "6c", 0, 0, 0.3841], ["Cd", "3a", 0, 0, 0], ["As", "6c", 0, 0, 0.0841]], "relaxed_in": "r²SCAN+rVV10", "starting_structure": "a calculated one from the Open Quantum Materials Database"}, "ground_state": {"method": "r²SCAN+rVV10", "program": "dft", "energy_above_hull_meV_per_atom": 0, "magnetic_order": "none"}, "notes_on_the_results": {"notes": ["By Löwdin's projections, As's p orbital along the axis of Vzz holds 1.32 electrons, and the two across it 1.51 each on average. These counts move charge from anions to cations, so they compare only between sites with like neighbours, and to about 0.03 electron. In our tests an imbalance of under 0.2 electron followed the gradient poorly.", "The remaining notes are on the crystal's structure and ground state.", "At its size, the gap in r²SCAN+rVV10 is typically 20 to 40% too narrow, by our tests, and can be under half the real one."]}, "run_times": {"this_property": ["r²SCAN+rVV10 single point with electric field gradients (7 atoms, 108 k-points): 11 s on 4 vCPUs (AMD EPYC).", "r²SCAN+rVV10 single point (7 atoms, 108 k-points): 13 s on 4 vCPUs (AMD EPYC).", "Together these used 96 vCPU-seconds."]}}